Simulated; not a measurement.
{"material": "amorphous Ba₃₄Ti₇Te₅₉ oxide", "nominal_atomic_percent": {"Ba": 12.78, "O": 62.41, "Te": 22.18, "Ti": 2.63}, "how_its_cells_were_made": "The learned potential PET-MAD-S 1.6 cooled 6 melts of about 100 atoms (starting temperature 3100 to 4200 K) at 69 to 93 K/ps, with its pressure corrected to DFT's, to 45% of their starting temperature, and then to 300 K in a few ps. VASP, in r²SCAN+rVV10 without spin, then relaxed each glass's atoms and volume at 0 K. Springs kept the hot anions from pairing. So fast a quench leaves more disorder than a real glass has, and the composition may really crystallise or unmix.", "cell": "Number 3 of 6. One cell's values scatter about the glass's.", "atoms_in_the_cell": {"Ba": 13, "O": 63, "Te": 22, "Ti": 3}, "structure": {"method": "A learned potential's quench, last relaxed in r²SCAN+rVV10 by our DFT code.", "cubic_cell_side_angstrom": 12.281, "positions_angstrom": {"Ba": [[2.8, 8.16, 0.2], [11.92, 5.23, 11.03], [4.12, 4.45, 2.03], [0.85, 2.46, 4.92], [8.08, 1.25, 9.81], [1.89, 7.89, 4.6], [7.55, 10.78, 4.09], [4.35, 0.75, 12.2], [7.39, 4.3, 8.09], [10.6, 11.06, 7.03], [9.02, 6.83, 1.8], [4.84, 7.55, 7.46], [7.95, 10.46, 0.19]], "O": [[6.92, 1.17, 11.97], [2.08, 2.39, 8.13], [8.41, 9.22, 7.86], [5.04, 5.39, 9.37], [10.98, 4.17, 4.93], [4.99, 2.72, 9.23], [9.36, 5.98, 11.12], [1.12, 4.05, 0.82], [10.63, 0.78, 8.99], [8.41, 4.07, 5.75], [0.02, 8.21, 6.76], [11.36, 5.79, 1.28], [8.57, 1.84, 7.25], [2.21, 6.74, 7.84], [2.8, 0.66, 4.75], [5.67, 2.31, 1.78], [0.09, 9.1, 1.65], [8.44, 4.07, 3.23], [7.49, 7.99, 11.6], [7.25, 6.8, 9.36], [2.69, 1.88, 1.69], [2.68, 2.4, 10.9], [9.78, 3.53, 9.36], [2.79, 9.09, 7.05], [6.11, 0.4, 8.13], [12.24, 2.11, 2.51], [7.56, 10.99, 9.73], [0.36, 7.82, 11.37], [9.99, 8.58, 12.12], [0.87, 5.41, 5.8], [2.21, 4.89, 9.74], [4.74, 7.93, 10.42], [6.86, 8.65, 5.67], [0.44, 0.43, 6.39], [7.86, 11.55, 6.74], [3.09, 3.67, 4.51], [0.02, 2.61, 10.0], [4.74, 7.06, 1.35], [8.71, 6.68, 4.58], [9.63, 9.1, 5.39], [7.24, 12.24, 2.03], [3.08, 9.3, 2.67], [6.66, 5.9, 6.16], [6.71, 8.99, 2.13], [3.6, 0.39, 9.36], [10.74, 10.43, 9.71], [9.48, 9.37, 2.54], [5.93, 2.49, 6.73], [7.76, 1.57, 4.61], [2.73, 10.97, 0.52], [3.95, 6.32, 5.09], [4.34, 4.39, 11.75], [1.32, 10.47, 4.95], [11.7, 6.7, 3.92], [10.38, 11.35, 4.24], [1.82, 6.37, 2.16], [6.65, 6.28, 3.01], [4.25, 11.82, 2.7], [12.14, 4.83, 8.27], [0.82, 10.61, 7.87], [9.73, 0.04, 11.6], [5.54, 0.0, 5.23], [5.72, 4.2, 4.31]], "Te": [[11.18, 2.72, 8.49], [1.84, 1.3, 9.62], [0.38, 5.24, 2.45], [6.98, 10.46, 8.05], [4.35, 4.55, 5.56], [5.88, 6.53, 10.78], [9.22, 2.91, 4.49], [11.77, 9.25, 12.17], [4.56, 1.45, 7.87], [1.87, 11.5, 6.39], [1.25, 8.68, 8.08], [4.48, 0.98, 4.03], [0.98, 2.13, 0.99], [5.5, 7.81, 2.88], [8.43, 7.79, 6.2], [11.34, 5.9, 5.61], [1.72, 4.93, 7.82], [2.46, 11.02, 2.37], [10.83, 9.63, 3.78], [7.39, 1.7, 1.43], [8.88, 7.6, 10.38], [11.21, 12.0, 10.54]], "Ti": [[7.33, 5.3, 4.59], [3.83, 4.03, 10.18], [7.22, 1.15, 6.38]]}}, "density": {"method": "The volume that VASP's r²SCAN+rVV10 gave after the learned potential's quench.", "known_error": "It was 4% from the measured density (root mean square) in 45 oxide glasses and dense films.", "g_per_cm3": 5.15}, "thermal_conductivity": {"method": "Calculated by the harmonic theory of Allen and Feldman, in r²SCAN+rVV10 without spin, by our plane-wave PAW DFT code. That relaxed the cell's atoms again at its volume, to 0.003 eV/Å, and found its force constants by perturbation theory, at 500 eV and Γ. They were interpolated to 4×4×4 wavevectors, with the long-ranged forces of the Born charges. A mode's diffusivity sums its couplings to the others by the heat flux, and we gave that sum's delta function a Gaussian's standard deviation of 0.8 meV, which is four spacings of the lower half of the modes. The modes have Bose–Einstein statistics, and the structure is frozen at every temperature. Anharmonicity, the long free paths of sound waves, any electrons' heat and a film's interfaces are left out.", "known_error": "It usually reads low, and it failed its check on films. For about 55 bulk oxide glasses at room temperature, it gave a median 0.8 of the measured value, and 0.65 to 1.1 for eight in ten. About a quarter of those were measured as diffusivities, which we multiplied by our own heat capacities. For 19 oxide and nitride films the median was 0.8 too, but that range was 0.5 to 1.6, and it predicted the changes between one laboratory's films no better than assuming none. In–Zn and In–Ga–Zn oxides read 0.45 to 0.75, and no oxide of Hf or Zr could be checked. Other temperatures are nearly unchecked, and the cold values can be much lower still, as Si₃N₄'s was at 100 K.", "cautions": ["Some of these results are doubtful; see the notes after them."], "at_300_k_w_per_m_k": 0.387, "along_x_y_and_z_at_300_k_w_per_m_k": [0.417, 0.407, 0.338], "by_temperature_w_per_m_k": {"100 K": 0.259, "150 K": 0.311, "200 K": 0.346, "250 K": 0.37, "300 K": 0.387, "400 K": 0.409, "500 K": 0.422, "600 K": 0.429}, "notes_on_the_results": {"cautions": ["In this cell, some interpolated modes away from Γ are imaginary, and are left out."]}}, "dielectric_response": {"method": "Perturbation theory in r²SCAN+rVV10 by our DFT code, on a shifted 2×2×2 mesh, with the ions' part from the harmonic modes at Γ. One soft mode can dominate that part in a cell.", "known_error": "These weren't themselves checked against measurements. In 356 oxide cells both constants were a median 2% above those of a method in VASP, whose static constant erred by about 25% against measured oxides. That one was 1.6 to 1.8 times too high for five of nine films with much La or Zr, and only 0.4 to 0.6 of the four highest measured constants, those of Nb₂O₅, SrTa₂O₆, LaLuO₃ and a bismuth borate.", "electronic_dielectric_constant": 3.71, "static_dielectric_constant": 52.8, "mean_born_charges_e": {"Ba": 2.78, "O": -1.99, "Te": 3.48, "Ti": 4.25}}, "run_times": ["r²SCAN+rVV10 relaxation, perturbation theory with a field and Allen–Feldman sums in our DFT code (101 atoms): 872 s on 16 vCPUs (AMD EPYC)."]}